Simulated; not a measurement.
{"material": "amorphous Hf₀.₇Y₀.₃O₁.₈₅ on GaN", "family": "amorphous insulators on GaN and silicon carbide", "design": {"channel": "GaN", "host": "Hf", "guest": "Y", "share": 0.3, "nitrogen": 0}, "what": "one cell of amorphous Hf₀.₇Y₀.₃O₁.₈₅", "formula": "Hf24Y10O63", "method": "Quenched from the melt with the learned potential PET-MAD, which also gave the vibrations, and relaxed with its cell in r²SCAN (our DFT code). The gap with vibrations is from one snapshot, so its difference from the gap at rest is noisy. A gap is at Γ. It passes over one filled level for every 20 anions, and up to as many empty ones that are spread over fewer than ten atoms. The optical permittivity is from r²SCAN in VASP.", "check_against_measurements": {"summary": "Barriers for holes were compared with 18 photoemission values from three groups, mostly of simple oxides on GaN. A change of insulator within one group's values was 0.63 eV off, against 1.03 eV for predicting no change, but among the metal oxides alone it was hardly better than predicting no change. Barriers for electrons failed the same check (1.6 eV off, no better than no change), and oxynitrides, the interface's own dipole and the other properties are unchecked.", "properties": {"barrier for holes": {"bar": "missed, with an error in a change of 0.63 eV, where 0.5 was allowed and predicting no change gives 1.03", "least_change_taken_as_resolved": "0.65 eV"}}, "failed": {"barrier for electrons": "an error in a change of 1.63 eV, against a bar of 0.50 and 1.60 for predicting no change"}}, "known_limit": "Against 12 measured cases on GaN and SiC, ten of this method's conduction edges were within about 0.8 eV, as often high as low. MgO's was about 3 eV too low, and that of an oxide of Al and Ti 1.5 eV too high. So a change in the barrier for electrons between insulators was no better than predicting none.", "caveats": ["By our own rule, a cell is partly crystallised if its cations' strongest Bragg peak is over half a perfect crystal's. Glassy ones have 0.15 to 0.4 of it, and some lie between.", "The hybrid's gaps of these glasses can miss those of real films by about 2 eV either way. Silica's is 9.9 eV against a measured 8.9 (Afanas'ev and Stesmans, 2000), and MgO's barriers on GaN are 2.3 eV for holes and 0.1 for electrons, against a measured 1.2 and 2.8 (Supardan and colleagues, 2019)."], "quench_ps": 13.8, "partly_crystallised": false, "density_g_cm3": 7.78, "optical_permittivity_zz": 3.939, "gap_ev": {"r2scan": 4.328, "hse06": 5.332, "dielectric_dependent_pbe0": 6.116, "dielectric_dependent_pbe0_with_vibrations": 5.841}, "cations": {"Hf": {"anions_around": 6.542, "median_bond_angstrom": 2.108}, "Y": {"anions_around": 7.1, "median_bond_angstrom": 2.306}}, "largest_force_left_ev_angstrom": 0.034, "structure_from_learned_potential": {"lattice_angstrom": [[11.068, 0.0, 0.0], [0.0, 11.068, 0.0], [0.0, 0.0, 11.068]], "sites_fractional": [["Hf", 0.0144, 0.4516, 0.6505], ["O", 0.8099, 0.4755, 0.3276], ["O", 0.4668, 0.8591, 0.6335], ["O", 0.609, 0.0586, 0.9595], ["Hf", 0.4764, 0.2544, 0.4179], ["Hf", 0.8319, 0.7322, 0.8502], ["Y", 0.2823, 0.1223, 0.9497], ["Hf", 0.5348, 0.5029, 0.1954], ["O", 0.0864, 0.271, 0.1301], ["O", 0.2154, 0.8242, 0.5454], ["O", 0.1698, 0.4684, 0.2677], ["Hf", 0.7622, 0.0187, 0.0318], ["O", 0.3201, 0.6158, 0.3847], ["O", 0.1903, 0.7597, 0.8091], ["O", 0.3843, 0.6276, 0.6354], ["Y", 0.5767, 0.9246, 0.8231], ["Hf", 0.715, 0.4294, 0.4801], ["O", 0.6225, 0.6498, 0.2368], ["Hf", 0.7478, 0.4116, 0.937], ["O", 0.8369, 0.1288, 0.585], ["O", 0.7057, 0.9211, 0.1893], ["O", 0.4266, 0.6203, 0.1011], ["O", 0.1483, 0.9218, 0.2609], ["O", 0.8734, 0.3979, 0.0836], ["Y", 0.5816, 0.7806, 0.1079], ["Hf", 0.3201, 0.7993, 0.9706], ["O", 0.2475, 0.1035, 0.1395], ["O", 0.3804, 0.1393, 0.3139], ["Y", 0.2798, 0.9049, 0.7143], ["Hf", 0.2717, 0.5182, 0.089], ["Hf", 0.0292, 0.9971, 0.873], ["O", 0.9097, 0.0514, 0.3622], ["O", 0.5919, 0.0737, 0.6867], ["O", 0.6416, 0.5899, 0.5409], ["Hf", 0.9884, 0.4753, 0.2317], ["Hf", 0.7238, 0.7498, 0.5388], ["O", 0.0155, 0.2583, 0.6506], ["Hf", 0.2985, 0.4149, 0.803], ["O", 0.3994, 0.8783, 0.12], ["O", 0.4154, 0.8987, 0.3996], ["Hf", 0.3628, 0.7411, 0.4991], ["O", 0.1112, 0.591, 0.5731], ["O", 0.3839, 0.9612, 0.8703], ["O", 0.3806, 0.4004, 0.1786], ["O", 0.119, 0.1689, 0.4125], ["Y", 0.0376, 0.7944, 0.1481], ["Hf", 0.5226, 0.9973, 0.5266], ["O", 0.4816, 0.4266, 0.7868], ["O", 0.082, 0.5061, 0.05], ["O", 0.2203, 0.3926, 0.6338], ["O", 0.7203, 0.5747, 0.8766], ["O", 0.9018, 0.3528, 0.8556], ["Y", 0.0394, 0.7663, 0.6204], ["O", 0.8888, 0.7407, 0.509], ["Hf", 0.7649, 0.3199, 0.2305], ["Hf", 0.3182, 0.9741, 0.253], ["O", 0.4882, 0.7515, 0.9005], ["O", 0.9397, 0.8638, 0.7771], ["O", 0.0361, 0.405, 0.463], ["O", 0.0927, 0.1693, 0.9045], ["O", 0.9598, 0.6199, 0.7555], ["O", 0.9575, 0.7117, 0.9792], ["O", 0.6424, 0.4012, 0.0897], ["O", 0.7594, 0.145, 0.1711], ["O", 0.7266, 0.8434, 0.9575], ["Hf", 0.2104, 0.4894, 0.4553], ["O", 0.1943, 0.7038, 0.0659], ["Hf", 0.7384, 0.0303, 0.3299], ["Hf", 0.0516, 0.3363, 0.9704], ["O", 0.35, 0.2293, 0.7805], ["Hf", 0.8448, 0.2117, 0.7363], ["O", 0.584, 0.3817, 0.3299], ["Hf", 0.9425, 0.2235, 0.4614], ["O", 0.3196, 0.3427, 0.4308], ["O", 0.9804, 0.6464, 0.2503], ["O", 0.8572, 0.0869, 0.8703], ["Y", 0.5357, 0.6157, 0.7502], ["O", 0.7608, 0.2572, 0.4071], ["O", 0.5891, 0.1079, 0.3953], ["Y", 0.0343, 0.0944, 0.212], ["O", 0.2548, 0.3488, 0.9734], ["O", 0.8347, 0.401, 0.6111], ["O", 0.6957, 0.7692, 0.7158], ["O", 0.4068, 0.1412, 0.5621], ["O", 0.6738, 0.9032, 0.4588], ["O", 0.9383, 0.2832, 0.2812], ["Hf", 0.0979, 0.6255, 0.8952], ["O", 0.1767, 0.9359, 0.9624], ["O", 0.6832, 0.2847, 0.8121], ["Hf", 0.5256, 0.2457, 0.7188], ["O", 0.2899, 0.5717, 0.9067], ["O", 0.1369, 0.0306, 0.7142], ["Y", 0.2053, 0.196, 0.5939], ["O", 0.952, 0.9769, 0.065], ["O", 0.1066, 0.4528, 0.8195], ["Y", 0.2443, 0.273, 0.252], ["O", 0.5704, 0.3283, 0.5656]]}, "structure_after_r2scan": {"lattice_angstrom": [[11.242, 0.13, 0.009], [0.13, 11.284, -0.103], [0.009, -0.103, 10.401]], "sites_fractional": [["Hf", 0.0225, 0.4442, 0.6565], ["O", 0.8032, 0.4678, 0.3497], ["O", 0.4719, 0.8164, 0.6128], ["O", 0.6026, 0.0907, 0.9138], ["Hf", 0.5027, 0.2557, 0.4069], ["Hf", 0.8365, 0.7406, 0.8294], ["Y", 0.2644, 0.1035, 0.9345], ["Hf", 0.5271, 0.5371, 0.2141], ["O", 0.0843, 0.3053, 0.169], ["O", 0.2191, 0.7928, 0.5216], ["O", 0.1905, 0.4656, 0.3], ["Hf", 0.752, 0.0328, 0.007], ["O", 0.3457, 0.6044, 0.3394], ["O", 0.2129, 0.7462, 0.8105], ["O", 0.3825, 0.5834, 0.5904], ["Y", 0.5718, 0.9034, 0.8095], ["Hf", 0.7062, 0.4138, 0.5021], ["O", 0.5953, 0.6757, 0.3292], ["Hf", 0.764, 0.4377, 0.9351], ["O", 0.8237, 0.1573, 0.5668], ["O", 0.6874, 0.9549, 0.1748], ["O", 0.4346, 0.6751, 0.1238], ["O", 0.1327, 0.9322, 0.2585], ["O", 0.8855, 0.4094, 0.0862], ["Y", 0.5449, 0.8297, 0.2094], ["Hf", 0.3301, 0.7981, 0.9706], ["O", 0.2246, 0.1131, 0.1402], ["O", 0.3987, 0.1546, 0.283], ["Y", 0.2661, 0.9031, 0.6925], ["Hf", 0.2634, 0.5708, 0.1512], ["Hf", 0.0191, 0.9921, 0.8745], ["O", 0.9077, 0.0532, 0.3494], ["O", 0.562, 0.0585, 0.6725], ["O", 0.6462, 0.5686, 0.5685], ["Hf", 0.0071, 0.4605, 0.2756], ["Hf", 0.7054, 0.7308, 0.498], ["O", 0.0271, 0.2491, 0.6548], ["Hf", 0.3094, 0.4038, 0.8349], ["O", 0.3802, 0.915, 0.1192], ["O", 0.417, 0.8752, 0.3631], ["Hf", 0.3738, 0.7275, 0.4727], ["O", 0.1196, 0.5685, 0.5606], ["O", 0.3773, 0.9457, 0.8552], ["O", 0.3907, 0.4375, 0.1531], ["O", 0.1306, 0.1512, 0.4088], ["Y", 0.0227, 0.797, 0.1641], ["Hf", 0.5081, 0.9728, 0.5167], ["O", 0.4867, 0.4199, 0.813], ["O", 0.1031, 0.5115, 0.0714], ["O", 0.2332, 0.3836, 0.652], ["O", 0.7292, 0.5897, 0.86], ["O", 0.9182, 0.3726, 0.8488], ["Y", 0.0318, 0.7382, 0.5796], ["O", 0.8707, 0.7261, 0.4788], ["Hf", 0.7633, 0.3371, 0.2172], ["Hf", 0.2931, 0.0001, 0.2686], ["O", 0.4842, 0.7425, 0.8805], ["O", 0.9614, 0.8579, 0.7521], ["O", 0.0341, 0.3875, 0.4606], ["O", 0.0553, 0.1647, 0.9556], ["O", 0.97, 0.6175, 0.7424], ["O", 0.9581, 0.7137, 0.9772], ["O", 0.6535, 0.449, 0.0988], ["O", 0.7632, 0.1643, 0.145], ["O", 0.7338, 0.8642, 0.9288], ["Hf", 0.2636, 0.4821, 0.4871], ["O", 0.1902, 0.7245, 0.0765], ["Hf", 0.7352, 0.0602, 0.326], ["Hf", 0.057, 0.3469, 0.985], ["O", 0.3677, 0.2159, 0.7808], ["Hf", 0.857, 0.2272, 0.7343], ["O", 0.556, 0.4199, 0.3537], ["Hf", 0.9674, 0.2092, 0.4589], ["O", 0.3348, 0.3189, 0.4425], ["O", 0.0134, 0.6364, 0.2741], ["O", 0.8527, 0.0858, 0.8464], ["Y", 0.5338, 0.5995, 0.7463], ["O", 0.6951, 0.2514, 0.3683], ["O", 0.5709, 0.0904, 0.4034], ["Y", 0.0292, 0.1072, 0.1827], ["O", 0.2462, 0.3072, 0.9783], ["O", 0.843, 0.3972, 0.6183], ["O", 0.7025, 0.7753, 0.69], ["O", 0.3398, 0.0354, 0.5389], ["O", 0.6668, 0.8949, 0.4272], ["O", 0.9168, 0.2757, 0.292], ["Hf", 0.11, 0.6292, 0.904], ["O", 0.1638, 0.9321, 0.961], ["O", 0.7032, 0.2994, 0.829], ["Hf", 0.5464, 0.219, 0.7678], ["O", 0.2947, 0.5611, 0.9405], ["O", 0.1537, 0.054, 0.7418], ["Y", 0.2253, 0.1908, 0.5948], ["O", 0.9325, 0.9719, 0.0551], ["O", 0.1187, 0.4568, 0.8323], ["Y", 0.2717, 0.2911, 0.2181], ["O", 0.5721, 0.295, 0.5871]]}, "run_times": ["r²SCAN and HSE06 on the channel's crystal in our DFT code (4 atoms): 11 s on 16 vCPUs (Intel Xeon).", "melt, quench and vibrations of the glass with PET-MAD, 6 runs (97 atoms): 1,533 to 2,542 s each on 4 vCPUs (AMD EPYC).", "r²SCAN relaxation of the glass in our DFT code, 6 runs (97 atoms): 140 to 791 s each on 16 vCPUs (AMD EPYC, Intel Xeon).", "levels of the glass in our DFT code, once with HSE06 and twice with dielectric-dependent PBE0, 6 runs (97 atoms): 467 to 721 s each on 16 vCPUs (AMD EPYC, Intel Xeon).", "melt and quench of the insulator on the channel with PET-MAD, 10 runs (291 atoms): 1,187 to 2,361 s each on 16 vCPUs (AMD EPYC, Intel Xeon).", "r²SCAN relaxation of the stack in our DFT code, 10 runs (381 atoms): 486 to 1,016 s each on 16 vCPUs (AMD EPYC, Intel Xeon)."]}